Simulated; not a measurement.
{"formula": "Ca2Mn2Ni15", "space_group": "R-3m", "property": "magnetic ground state among collinear orders", "method": {"name": "r²SCAN", "program": "dft", "known_error": "On metals of V to Ni other than oxides and halides in our tests, it told rightly whether a magnet has a net moment or is an antiferromagnet in 82 of 96, made strong magnets' net moments 14% too large on average, and gave moments to 13 of 22 that have no magnetic order. Its competing phases and elements may have used any of our builds. Put on one zero, their energies agreed within 0.13 meV per atom in nine of ten, but about one magnetic run in fifty ended in another state."}, "notes": ["The moments are spins alone, and a site's is that within a sphere whose radius is about 0.4 of its atom's shortest bond.", "A label such as Ni1 counts that element's sites, in the structure's order.", "Moments that are too large can reverse the polarisation's sign, as they do in iron.", "In our tests r²SCAN made most magnetic metals' net moments too large, a few by over half. A weak moment can be several times too large, and even a large one may not be real."], "caution": "Some of these results are doubtful; see the notes after them.", "values": {"magnetic_order": "ferromagnetic", "kind_of_order_is_decided_in_this_method": true, "net_moment_μB_per_formula_unit": 16.33, "magnetisation_T": 0.79, "site_moments_μB": {"Ca": -0.05, "Mn": 3.73, "Ni1": 0.64, "Ni2": 0.7, "Ni3": 0.63}, "spin_polarisation_at_fermi_level_percent": -67, "list_of_orders": [{"order": "parallel spins", "energy_meV_per_magnetic_atom": 0}, {"order": "spins opposed in none of the Mn–Mn pairs at 2.52 Å and 1/3 at 5.03 Å", "energy_meV_per_magnetic_atom": 18.5}, {"order": "spins opposed in all of the Mn–Mn pairs at 2.52 Å and 2/3 at 5.03 Å", "energy_meV_per_magnetic_atom": 23}, {"order": "spins opposed in all of the Mn–Mn pairs at 2.52 Å and 1/3 at 5.03 Å", "energy_meV_per_magnetic_atom": 26}]}, "structure": {"cell": {"a": 8.308, "c": 12.095}, "sites": [["Ca", "6c", 0, 0, 0.3494], ["Mn", "6c", 0, 0, 0.1044], ["Ni", "9d", 0.5, 0, 0.5], ["Ni", "18f", 0.2921, 0, 0], ["Ni", "18h", 0.1651, 0.8349, 0.1787]], "relaxed_in": "r²SCAN", "starting_structure": "a calculated one from the Alexandria database"}, "ground_state": {"method": "r²SCAN", "program": "dft", "energy_above_hull_meV_per_atom": 34}, "notes_on_the_results": {"notes": ["By their coarse meshes of k-points, the list's energies can be several meV off.", "The polarisation is averaged over about 0.1 eV, and is negative since it favours the minority spin.", "This is the lowest state found from ten collinear starts. The list's distances and energies, per Mn or Ni atom, are from rougher runs with fewer k-points, on the structure relaxed from parallel spins. With the two compared states relaxed and with the full k-points, the best other state lies 18.1 meV per Mn or Ni atom higher. The list leaves out further states, from +27 up."]}}